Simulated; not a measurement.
{"formula": "CsCuS", "space_group": "Cmcm", "property": "relaxed structure and formation energy", "method": {"name": "r²SCAN+rVV10", "program": "dft"}, "notes": ["A learned potential took the relaxation's first steps, and DFT finished it. No distortion of lower symmetry was looked for, except any that an order of spins or orbitals brings, so the crystal may be unstable against one.", "The hull is built from a list of measured and predicted phases of these elements, in the same method. Most of those were relaxed by a learned potential and then loosely by DFT, which in a few left the potential's cell as it was.", "In our tests the cohesive energies of 22 transition metals missed by 0.4 eV per atom on average, and a compound carries its elements' errors in proportion.", "The formation energy is relative to bcc Cs, fcc Cu and orthorhombic S₈.", "r²SCAN+rVV10 puts Cu's and Ag's filled d levels too high, so such a compound's gap is typically 0.6 to 1.1 eV too narrow, and can close."], "structure": {"cell": {"a": 5.242, "b": 14.818, "c": 5.039}, "sites": [["Cs", "4c", 0, 0.3519, 0.25], ["Cu", "4a", 0, 0, 0], ["S", "4c", 0, 0.117, 0.25]], "relaxed_in": "r²SCAN+rVV10", "before_relaxation": {"source": "a calculated one from the Alexandria database", "space_group": "Cmcm", "cell": {"a": 5.411, "b": 14.973, "c": 5.154}, "sites": [["Cs", "4c", 0, 0.3525, 0.25], ["Cu", "4a", 0, 0, 0], ["S", "4c", 0, 0.116, 0.25]]}}, "values": {"formation_energy_eV_per_atom": -0.892, "energy_above_hull_meV_per_atom": 0, "cohesive_energy_eV_per_atom": 3.55, "band_gap_eV": 1.68, "gap_is_direct": true, "least_direct_gap_eV": 1.68, "density_g_per_cm3": 3.88, "volume_Å3_per_atom": 32.62, "magnetic_order": "none", "dimensions_of_bonding": 3, "is_polar": false, "nearest_neighbours_Å": {"Cu–S": 2.14, "Cs–S": 3.48}, "neighbours": {"Cs": "5 S (1 at 3.48 and 4 at 3.66 Å) and 4 Cu at 3.64 Å", "Cu": "2 S at 2.14 Å (180° apart) and 2 Cu at 2.52 Å", "S": "2 Cu at 2.14 Å (72° apart) and 5 Cs (1 at 3.48 and 4 at 3.66 Å)"}, "lowest_mixture_of_other_formulas": [{"formula": "Cs3Cu4S4", "space_group": "Pbam", "share_of_atoms": 0.611, "formation_energy_eV_per_atom": -0.811, "structure_is_by_analogy": true}, {"formula": "Cs3CuS2", "space_group": "R-3c", "share_of_atoms": 0.333, "formation_energy_eV_per_atom": -1.098, "structure_is_by_analogy": true}, {"formula": "Cu", "share_of_atoms": 0.056}], "energy_above_that_mixture_meV_per_atom": -30}, "notes_on_the_results": {"notes": ["Only estimates put some other structures of this formula higher, so one may still be lower. They rest partly on a stored DFT result in the DFT code's r²SCAN, shifted by a fit to the scale of the DFT code's r²SCAN+rVV10, and partly on structures that a learned potential relaxed, and DFT didn't. Of those with another symmetry than this one, the nearest are in space groups Pnma, I4/mmm and P6_3/mmc, and are estimated to lie about 45, 45 and 90 meV per atom higher.", "The relaxed crystal is itself among the listed phases, one from Alexandria.", "No moments survive from a start with parallel spins.", "The band gap is direct, at Γ."], "on_the_method": {"known_error": "On compounds with a large volume per atom in our tests, it missed measured formation enthalpies by 0.06 eV per atom and volumes by 1.7% on average. Its competing phases and elements may have used any of our builds. Put on one zero, their energies agreed within 0.13 meV per atom in nine of ten, but about one magnetic run in fifty ended in another state."}}, "run_times": {"relaxation_and_ground_state": ["The learned potential PET-MAD, first guess at the structure, which DFT may not use (6 atoms): 15 s on 4 vCPUs (AMD EPYC).", "r²SCAN+rVV10 single point, 2 runs (6 atoms): 8 s (200 k-points) and 13 s (75 k-points, spin-polarised) on 4 vCPUs.", "r²SCAN+rVV10 relaxation (6 atoms, 75 k-points, 5 steps): 14 s on 4 vCPUs (Intel Xeon).", "r²SCAN+rVV10 single point with band energies, 2 runs (6 atoms, 75 k-points): 10 s (bands at 58 k-points) and 11 s (bands at 4 k-points) on 4 vCPUs.", "Together these used 4.7 vCPU-minutes."]}}